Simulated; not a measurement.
{"series": "Splitting the dimer of BaZ2, in the gas", "what_changes": "the ligand Z", "about": "These values are gathered from the members' own records, and the series may have further members that aren't given here. A pair of members is compared in the methods that have both. The methods disagree on it if two put it in opposite orders, each by more than any stated margin, and it's otherwise too close to tell if one is within that margin. Signs are counted likewise. A percentage is null where the mean size is within the margin. Agreement between methods doesn't show that they're right.", "quantities": [{"quantity": "the reaction's enthalpy at 298 K, in kJ/mol", "methods_and_checks": ["Single points, in Gaussian bases, on PBE0-D3(BJ) structures, with shared vibrational and spin–orbit terms. CCSD(T) is in a triple-zeta basis, with MP2's correction to quadruple zeta. A member may never have been made. The check that follows covers only the members that are marked as within it. On 20 measured enthalpies of splitting dimers (halides of Li, Na, K, Al, Ga, In, Sn and Fe, and Al2Me6), ωB97M-V is off by a mean of 5 kJ/mol (3.1%), and passes the marks that were set beforehand."], "members": [{"member": "BaH2 (Z = H)", "note": "The dimer is bridged by 4 H.", "ωB97M-V": 228.1, "PBE0-D3(BJ)": 235.5, "r²SCAN-D4": 238.7, "ωB97M(2)": 233.8, "CCSD(T)": 231.4}, {"member": "BaMe2 (Z = Me)", "note": "The dimer is bridged by 4 Me.", "ωB97M-V": 208.5, "PBE0-D3(BJ)": 195.2, "r²SCAN-D4": 201.2, "ωB97M(2)": 211.3, "CCSD(T)": 208.6}, {"member": "BaEt2 (Z = Et)", "note": "The dimer is bridged by 4 Et.", "ωB97M-V": 216.0, "PBE0-D3(BJ)": 196.6, "r²SCAN-D4": 196.9, "ωB97M(2)": 218.4, "CCSD(T)": 214.6}, {"member": "BaF2 (Z = F)", "note": "The dimer is bridged by 3 F.", "ωB97M-V": 237.1, "PBE0-D3(BJ)": 216.6, "r²SCAN-D4": 226.1, "ωB97M(2)": 239.1, "CCSD(T)": 242.8}, {"member": "BaCl2 (Z = Cl)", "note": "The dimer is bridged by 3 Cl.", "ωB97M-V": 233.2, "PBE0-D3(BJ)": 219.6, "r²SCAN-D4": 219.8, "ωB97M(2)": 235.5, "CCSD(T)": 234.9}, {"member": "BaI2 (Z = I)", "note": "The dimer is bridged by 3 I.", "ωB97M-V": 220.2, "PBE0-D3(BJ)": 210.8, "r²SCAN-D4": 204.0, "ωB97M(2)": 221.8, "CCSD(T)": 222.0}, {"member": "Ba(NMe2)2 (Z = NMe2, dimethylamido)", "note": "The dimer is bridged by 3 NMe2.", "ωB97M-V": 227.3, "PBE0-D3(BJ)": 204.1, "r²SCAN-D4": 209.0, "ωB97M(2)": 226.6, "CCSD(T)": 227.5}, {"member": "Ba(NEtMe)2 (Z = NEtMe, ethylmethylamido)", "note": "The dimer is bridged by 3 NEtMe.", "ωB97M-V": 220.1, "PBE0-D3(BJ)": 201.7, "r²SCAN-D4": 200.0, "ωB97M(2)": 218.5}, {"member": "Ba(NEt2)2 (Z = NEt2, diethylamido)", "note": "The dimer is bridged by 2 NEt2.", "ωB97M-V": 203.0, "PBE0-D3(BJ)": 190.4, "r²SCAN-D4": 182.5, "ωB97M(2)": 200.7}, {"member": "Ba(OH)2 (Z = OH, hydroxo)", "note": "The dimer is bridged by 3 OH.", "ωB97M-V": 215.1, "PBE0-D3(BJ)": 198.3, "r²SCAN-D4": 203.9, "ωB97M(2)": 217.4, "CCSD(T)": 220.4}, {"member": "Ba(OMe)2 (Z = OMe, methoxo)", "note": "The dimer is bridged by 3 OMe.", "ωB97M-V": 204.5, "PBE0-D3(BJ)": 188.6, "r²SCAN-D4": 194.7, "ωB97M(2)": 205.6, "CCSD(T)": 208.3}, {"member": "Ba(OEt)2 (Z = OEt, ethoxo)", "note": "The dimer is bridged by 3 OEt.", "ωB97M-V": 212.9, "PBE0-D3(BJ)": 196.1, "r²SCAN-D4": 200.9, "ωB97M(2)": 213.0, "CCSD(T)": 215.5}, {"member": "Ba(OiPr)2 (Z = OiPr, isopropoxo)", "note": "The dimer is bridged by 3 OiPr.", "ωB97M-V": 222.2, "PBE0-D3(BJ)": 203.5, "r²SCAN-D4": 206.4, "ωB97M(2)": 220.4}, {"member": "Ba(OtBu)2 (Z = OtBu, tert-butoxo)", "note": "The dimer is bridged by 3 OtBu.", "ωB97M-V": 231.1, "PBE0-D3(BJ)": 210.8, "r²SCAN-D4": 212.5, "ωB97M(2)": 227.0}], "agreement": {"margin": 4.0, "all methods": {"on_each_member's_sign": {"agree": 14, "disagree": 0}, "on_each_pair's_order": {"agree": 58, "disagree": 4, "too_close_to_tell": 29}}, "PBE0-D3(BJ) against ωB97M-V": {"on_each_member's_sign": {"agree": 14, "disagree": 0}, "on_each_pair's_order": {"agree": 68, "disagree": 3, "too_close_to_tell": 20}, "mean_difference": -15.1, "mean_absolute_difference_as_percent_of_the_mean_size": 7.3, "mean_absolute_difference_in_changes_between_members_as_percent_of_their_mean_size": 57.9}, "r²SCAN-D4 against ωB97M-V": {"on_each_member's_sign": {"agree": 14, "disagree": 0}, "on_each_pair's_order": {"agree": 63, "disagree": 3, "too_close_to_tell": 25}, "mean_difference": -13.0, "mean_absolute_difference_as_percent_of_the_mean_size": 6.6, "mean_absolute_difference_in_changes_between_members_as_percent_of_their_mean_size": 63.8}, "ωB97M(2) against ωB97M-V": {"on_each_member's_sign": {"agree": 14, "disagree": 0}, "on_each_pair's_order": {"agree": 71, "disagree": 0, "too_close_to_tell": 20}, "mean_difference": 0.7, "mean_absolute_difference_as_percent_of_the_mean_size": 1.0, "mean_absolute_difference_in_changes_between_members_as_percent_of_their_mean_size": 23.5}, "CCSD(T) against ωB97M-V": {"on_each_member's_sign": {"agree": 10, "disagree": 0}, "on_each_pair's_order": {"agree": 37, "disagree": 0, "too_close_to_tell": 8}, "mean_difference": 2.31, "mean_absolute_difference_as_percent_of_the_mean_size": 1.2, "mean_absolute_difference_in_changes_between_members_as_percent_of_their_mean_size": 21.2}}}]}